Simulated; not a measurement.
{"film": "CoSi2", "face": "CoSi₂(110)", "precursor": "Co(iPr-dad)2", "co_reactants": ["SiHCl3", "H2"], "abbreviations": {"iPr-dad": "1,4-diisopropyl-1,4-diazabutadiene, C8H16N2"}, "about": "A calculated cycle of thermal atomic layer deposition (ALD), in growth on one face of the film itself, so it says nothing of nucleation on another material. Its values are calculated, and use a measurement only where they say so. The precursor and the process may never have been tried, and volatility wasn't calculated. * marks an adsorbed species, (g) a gas and (s) a solid. Formulas show which atoms are joined, and no multiple bonds.", "caveat": "In rev-vdW-DF2's tests of this slab with Cl, CO and an adatom, a finer k-mesh than the energies' moved an energy of adsorption by up to 0.03 eV (1.8%), a wider cell (where the site was the same) by 0.02 eV (1.3%), and more held layers by 0.03 eV (1.8%), where the percentages are of those energies' mean size.", "series": ["Thermal ALD on CoSi₂(110) with SiHCl3 and then H2, in which the metal's precursor changes", "Thermal ALD on CoSi₂(110) from Co(iPr-dad)2, in which the co-reactant changes", "Thermal ALD from Co(iPr-dad)2 and SiHCl3 and then H2, in which the film or its face changes"], "conditions": "Co(iPr-dad)2 at 10 Pa for 2 s, then SiHCl3 at 100 Pa for 10 s, then H2 at 100 Pa for 10 s, each followed by 5 s in vacuum.", "method": {"slab": "The slab was cut from the crystal at rev-vdW-DF2's lattice (a = 5.349 Å), and is 7.6 Å thick, with its lowest 60% of atoms held and Co and Si outermost. In rev-vdW-DF2 its surface energy is 16% above that of the lowest face that was tried, (111), at chemical potentials midway between those of the film's equilibria with its two neighbouring solids.", "dft": "Plane-wave PAW DFT in our DFT code. Each adsorbed fragment and each step was calculated alone on a slab about 11 to 14 Å wide. Learned potentials proposed poses and paths, and rev-vdW-DF2 gave the structures and the adsorbates' harmonic vibrations. r²SCAN+rVV10, optB88-vdW and RPBE are single points on those. optB88-vdW is close kin to rev-vdW-DF2, so their agreement shows little. RPBE has no dispersion, and can leave a molecule unbound on those structures, which acts as a false barrier to its landing, so its kinetics means little for bulky precursors.", "network": "The steps were listed by rule: the loss of each ligand, the scissions of small fragments, chosen transfers of H and of ligands, and the ways to volatile products. A step outside that list may be faster. A metal complex or silane that any of our cycles doses is taken only in the pose in which it lands, even where a step makes it on the face. Some have a form that is lower by 0.2 to about 2 eV, so such a step can be far too slow. A larger ligand breaks down only by the one or two routes that a rough search with the learned potential PET-MAD found easiest, and takes H in one order. That choice matters: for one Ru precursor, adding other cycles' carbon fragments cut the growth 7 to 600 times, and the precursor's own deposition thousands of times.", "rates": "Harmonic transition-state theory, on the adsorbates' own modes less a saddle's lowest, with those under 50 cm⁻¹ raised to that, and ideal gases with their full entropy. There's no tunnelling, and equivalent paths count once. Diffusion and a molecule's landing in its adsorbed state are assumed to have no barrier. An atom joins or leaves a solid, with no barrier, as a bare adatom. On a flat face a lone one usually lies well above the solid, so the last ligand may leave more easily at a real step or island. A metal atom can also do so with one of the face's O, as at a kink, and in a further run with one halogen. Either can give etching, which may or may not be real. Where DFT's layers of a compound film's own elements, or of Al or Zn, gather into islands, atoms also pass straight between those and the solids, which can speed etching as well as growth, though a step's values are a lone adatom's. Other atoms first have to leave theirs.", "simulation": "Our own mean-field rate equations, with 15 sites a nm² and nothing fitted to measurements, ran from the clean face for up to 100 cycles. Residues can go on building up for thousands, so even a growth that isn't marked as still changing may later fall, or stop. By-products never return, one with a metal, Si or B but no C or H leaves no faster than its vapour pressure in that functional allows (where it isn't also a reactant, and the calculated solids and 100 Pa of O2 can make it up; RPBE's is often many powers of ten above the others', and can give false etching), and the face keeps its structure. In a cycle, residues stay on top and block the face, and a solid that their chemical potentials favour is only noted. The precursor was also run by itself, on the steps that all its cycles on this face share, and once more with its metal's carbides, nitrides, oxides and phosphides free to grow and one atomic layer of the film within reach. Any carbon of its own can also become graphite, with no barrier, in a third such run, and in no other. In those three its own O, and its N except on a nitride, are crowded as its other fragments are. No other solid has a surface of its own, so the model can miss the growth of an oxide that ends a real window. The cycles ended sooner only where they repeated exactly, or were very slow to integrate. Any others are marked as still changing if their deposit varied by over 5% plus 0.005 atoms a nm² in the last 30, unless they swing. A swing's mean can depend on the time steps. The metal and each calculated compound of the film's two elements can grow, with no barrier to nucleation or to mixing, though a bare metal atom reaches a compound only through its pure solid, and one atomic layer of the earlier film can react in each cycle, or in the whole of a reactant's run by itself. Many windows rest on that depth. Si or B that nothing takes up stays adsorbed, so its dose limits itself by assumption. Bare foreign adatoms that are under 1e-20 a site name no solid, unless the face also holds islands of them, or bare carbon chains.", "crowding": "A fragment's binding weakens as in DFT's layers of it, or of one with the same two or more atoms other than H, and steeply beyond the densest, which a small cell can make too sharp for a large ligand. Any other, and NH3, is raised by the layer's spreading pressure times its van der Waals footprint, and if it's volatile by at most its binding. Any attraction in DFT's layers is left out, unless single atoms gather into islands. A gas with a calculated vapour pressure counts as volatile above 1e-4 Pa, a sharp switch that can itself start or stop the growth. Only this cycle's own layers lend their curves, so another cycle on this face may crowd the same fragment differently. A molecule that may lie on top of the layer takes almost no room, so one that evaporates slowly can pile up past a layer. A metal complex's saddle is raised as its reactants are, and any other by the mean of its two sides. There are no hydrogen bonds between unlike species, so NH3 and H2O are hindered too much. In 5678 of our rev-vdW-DF2 calculations of a fragment or a saddle in a layer of another, made after this rule was chosen, the mean rise was 0.52 eV, and 0.80 eV by this rule, whose mean error was 0.50 eV (77% of the rises' mean size). 40% of those layers were of O, CO, Cl or F, and 75% on pure metals. A full layer can jam, since a step's products need their whole size in it, which can give a false lack of growth. Growth can be very sensitive to those sizes: making one residue 7% smaller cut one cycle's a hundredfold, and giving fragments that differ only in H their own sizes, in place of one, moved some onsets by over 200 K, in several functionals alike. The model also assumes that H crowds only H, that bare metal atoms crowd only each other, that a co-reactant's own O, N, halogen, Si, B, Al or Zn species crowd only each other (but for O beside a halide or oxide precursor), and that all the rest crowd each other. In DFT's layers those groups do crowd each other. The assumption stands in for a real layer's defects and for reactions on top of it, so the groups' amounts can add up to more than a real face holds. One further run has a single group. Where a layer was calculated in two cells, and its lone fragment binds more strongly in the wider one than in the narrower, that gain is left out, as is any smaller repulsion."}, "checks_against_measurements": ["This model missed our pass mark against published processes (70% of each outcome right, and temperatures within 50 K, better than guessing their median and 75% in order). So did an earlier version, whose cases guided its changes. It ran at its own doses, on flat faces, and is fitted to no case, but wasn't built blind to any. Growth counted, self-limited or not, at any temperature that the paper tried, unless one foreign solid stayed favoured. The figures are rev-vdW-DF2's. Its new cases are too few for a pass. Of 6 processes that grew the metal, it grew it in 3, but all of those are just old cases with one more dose. In 6 that grew an oxide or a nitride, it grew no metal, but nothing else either. For 7 precursors, its temperatures of decomposition were a mean 219 K from the published ones (42% of the absolute temperature; +162 K with its sign), or 120 K (23%; +40 K) if their carbon can become graphite, against 85 K for guessing their median. Many of the published ones are only upper bounds, and one is disputed. On the old cases, which are no test of the changes, it grew the metal in 19 of the 24 that did (RPBE in 4, and rev-vdW-DF2 in 2 if every adsorbate crowds every other), and wrongly in 3 of the 11 that didn't. It was off by 78 K (16%; +58 K) in 18 lowest reported temperatures of growth, against 47 K for guessing, and by 267 K (50%; +255 K) in 8 of decomposition, or 126 K (24%; +37 K) with graphite, against 86 K. Temperatures outside 50 to 650 °C count as those ends, and without graphite 9 of the 15 precursors didn't decompose below 650 °C. Most of the processes that grew the metal burn the ligands of Ru, Rh or Ir, and none confirms the model's growth from a chloride, or of a silicide or an aluminide.", "The model also missed our pass mark on published processes for Co, Cu, Ni, Pt, W and four nitrides, with no silicide or aluminide among them. They were listed beforehand, but the model was then changed after runs on closely related cycles, and a few weren't calculated. In rev-vdW-DF2 it grew the metal in 13 of 15 that did (7 if every adsorbate crowds every other, and 4 in RPBE), though two of those were only a Cu precursor's own decomposition. The count stayed at 13 until more of nitrogen's steps were added, which made it 14, but that came after these results had been seen, so the gain is no test. It grew the metal in just 2 of 12 more that had been set aside as poorer tests. It grew a conducting nitride in 2 of 10 that did, and only from 450 °C. Of 28 that gave an oxide, another nitride or nothing, it wrongly grew the conductor in 11 (4 with that crowding), and nothing in 14. With O₂ or O₃ as the only co-reactant, all 12 processes of Co, Cu, Ni and W really gave oxides, but it gave the metal in 7. It was off by a mean 122 K (23% of the absolute temperature; +89 K with its sign) in 11 lowest reported temperatures of growth, most of all on the nitrides, against 79 K for guessing their median. In 11 temperatures of decomposition, many only bounds and none on Cu or Ni, it was off by 264 K (51%; +264 K), or 135 K (26%; +84 K) with graphite, against 66 K. Those figures count as 650 °C the 2 that didn't grow below that, and the 7 that didn't decompose (1 with graphite).", "Against the tabulated enthalpies of 26 whole reactions of 12 precursors (halides, carbonyls and RuO₄), for each molecule of precursor, the mean absolute error was 1.57 eV (47% of the mean size) in rev-vdW-DF2, 1.59 (47%) in r²SCAN+rVV10, 1.94 (57%) in optB88-vdW and 1.76 (52%) in RPBE. Every one was too far uphill in every method, so the methods' spread doesn't show this error. VASP repeated three of them in all but RPBE, and was a further 0.05 to 0.36 eV uphill (2% to 13% of the error). In rev-vdW-DF2, 93 differences between them of over 0.3 eV (5.1 on average) were 15% off, and 95% had the right sign. So rev-vdW-DF2 missed our pass mark (0.5 eV and 15%). For 3 that burn two precursors' ligands, the mean absolute error was 5.53 eV (8.9% of the mean size) in rev-vdW-DF2, 4.46 (7.1%) in r²SCAN+rVV10, 5.67 (9.1%) in optB88-vdW and 4.88 (7.8%) in RPBE. So rev-vdW-DF2 missed our pass mark (the same).", "Against 15 barriers of small molecules on Ru, Rh, Ir and NiAl, derived from measurements (three are those of functionals that match molecular beams, one of them RPBE), the mean absolute error was 0.41 eV (46% of the mean size) in rev-vdW-DF2, 0.50 (55%) in r²SCAN+rVV10, 0.35 (39%) in optB88-vdW and 0.16 (18%) in RPBE. On average rev-vdW-DF2 put the 7 from the gas 0.56 eV (77%) too low, the 5 splittings on the surface 0.29 eV (31%) too low and the 3 recombinations 0.28 eV (22%) too high. In rev-vdW-DF2, 29 differences between them of over 0.2 eV (0.87 on average) were 58% off, and 86% had the right sign. So rev-vdW-DF2 missed our pass mark (0.2 eV and 25%, with differences under 50% off and 85% right in sign). RPBE met it. Trends between faces are barely tested. No measured case had a halogen, a precursor or a large ligand, or was on Mo or a silicide.", "Against 9 binding energies of H, O and small molecules on Ru, Rh and Ir, derived from measurements, the mean absolute error was 0.33 eV (29% of the mean size) in rev-vdW-DF2, 0.49 (43%) in r²SCAN+rVV10, 0.33 (29%) in optB88-vdW and 0.29 (25%) in RPBE. In rev-vdW-DF2, all of them were too strong. RPBE's error is mostly that of NH₃ and two alkanes, which it binds too weakly or not at all. In rev-vdW-DF2, 7 differences between them of over 0.2 eV (0.61 on average) were 25% off, and 100% had the right sign. So rev-vdW-DF2 missed our pass mark (0.2 eV and 25%, with differences under 50% off and 85% right in sign). Trends between faces are barely tested. No measured case had a halogen, a precursor or a large ligand, or was on Mo or a compound."], "this_network": {"fragments": 95, "steps": {"with a saddle": 126, "with no saddle on their lowest proposed path": 2, "dropped, since a fragment of theirs falls apart by itself": 2}, "layers": 18}, "how_steps_are_given": "Each functional's list is the reaction energy and the barrier (electronic, in eV), and log10 of the rate constant per second at 200, 300 and 400 °C. All are for the bare face, and count from reactants that lie apart, so crowding changes them. A rate is the constant times each reactant's coverage, and a landing's is for one site at its dose's pressure. The bonds and the prefactor are rev-vdW-DF2's, and the prefactor goes with the electronic barrier at 300 °C. The lists of fastest steps rank only scissions, chosen transfers and desorption, and not additions or most other reverse steps, which may be faster.", "cycle": {"simulation": "rev-vdW-DF2's at 450 °C", "outcome": "self-limited growth, off the film's composition, with solid C favoured", "its last cycle's balance for each Co atom, to two figures, without traces but with side reactions, which an endless supply of gas can make huge": "1.6 Co(iPr-dad)2(g) + 5 SiHCl3(g) → 0.4 Co2Si(s) + 0.19 Co(s) + 0.56 CoCl2(g) + 0.19 CH3CCH(g) + 4.6 SiCl2(g) + 8 C2H4(g) + 0.26 C2H2(g) + 6.1 HCN(g) + 1.7 H2(g) + 1.8 CH4(g) + 4.7 HCl(g) + 0.14 NH3(g)", "route": "One closed route along that cycle's net flows, for one unit of Co2Si. Others run beside it, so its net reaction needn't be the balance. On balance this route takes up no H2.", "net": {"reaction": "2 Co(iPr-dad)2(g) + SiHCl3(g) → Co2Si(s) + 21/2 C2H4(g) + 8 HCN(g) + 3 CH4(g) + 3 HCl(g)", "electronic energy, and free energy at 200, 300 and 400 °C with each gas at 1 bar, in eV": {"rev-vdW-DF2": [19.24, 0.79, -2.62, -6.01], "r²SCAN+rVV10": [21.75, 3.3, -0.11, -3.5], "optB88-vdW": [19.02, 0.58, -2.84, -6.22], "RPBE": [12.77, -5.67, -9.09, -12.47]}, "agreement": "The functionals agree on the sign at 300 °C, where they differ by up to 8.98 eV, or 245% of its mean size.", "by_other_methods": {"about": "Enthalpy at 298 K, partly from measurement. The gases and the solid's free atoms are in each method, in Gaussians, with rev-vdW-DF2's vibrations. The atoms condense by their elements' measured enthalpies of sublimation (CRC Handbook, 2000), and a compound forms from its elements in rev-vdW-DF2. It has no spin–orbit coupling, whose lowering of a heavy atom would put deposition further downhill. No rate or simulation uses it. Against the tabulated enthalpies of 12 reductions of gaseous halides and oxides by H₂, the mean absolute error was 0.46 eV (20% of the mean size) in ωB97M-V, 0.55 (23%) in ωB97M(2) and 0.35 (15%) in CCSD(T). So ωB97M-V missed our pass mark (0.5 eV and 15%). On the 26 reactions by which the slabs' methods were checked, the mean absolute error was 0.72 eV (21% of the mean size) in ωB97M-V, 0.85 (25%) in ωB97M(2) and 0.32 (9.4%) in CCSD(T). On the 3 that burn ligands, the mean absolute error was 1.68 eV (2.7% of the mean size) in ωB97M-V, 1.68 (2.7%) in ωB97M(2) and 0.32 (2.1%) in CCSD(T) (on the 1 that gave a value). No scored case had Rh or Ir. The double hybrid ωB97M(2) can break down on Ni and Co complexes: it gives 4.0 eV for Ni(CO)4 → Ni + 4 CO, over twice CCSD(T)'s 1.9. No scored case had Co.", "enthalpy_at_25_°C_eV": {"ωB97M-V": 15.86, "ωB97M(2)": 15.98}}}, "doses": [{"dose": "Co(iPr-dad)2", "sum": "2 Co(iPr-dad)2(g) → 2 Co* + 4 CHC(C)N* + 4 CHCHCH* + 4 HCN(g) + 22 H2(g) + 2 C2*", "steps": [{"step": "Co(iPr-dad)2(g) → Co(iPr-dad)2*", "times": "2", "rev-vdW-DF2": [-1.9, 0.0, 3.6, 3.6, 3.6], "r²SCAN+rVV10": [-2.29, 0.0, 3.6, 3.6, 3.6], "optB88-vdW": [-2.06, 0.0, 3.6, 3.6, 3.6], "RPBE": [1.47, 1.47, -23.5, -20.6, -18.5]}, {"step": "Co(iPr-dad)2* → Co(CH3CH(CH3)NCHCNCH(CH3)CH3)(iPr-dad)* + H*", "times": "2", "rev-vdW-DF2": [-1.77, 0.91, 7.1, 8.5, 9.5], "r²SCAN+rVV10": [-1.58, 1.43, 1.6, 4.0, 5.6], "optB88-vdW": [-1.58, 0.98, 6.4, 7.9, 9.0], "RPBE": [-1.65, 0.14, 13.0, 13.1, 13.1], "bonds_at_the_saddle": "C–H 1.54 Å", "log10_prefactor": 16.6}, {"step": "Co(CH3CH(CH3)NCHCNCH(CH3)CH3)(iPr-dad)* → Co(iPr-dad)* + CH3CH(CH3)NCHCNCH(CH3)CH3*", "times": "2", "rev-vdW-DF2": [-2.17, 0.87, 4.5, 5.9, 6.9], "r²SCAN+rVV10": [-2.4, 0.62, 7.2, 8.1, 8.8], "optB88-vdW": [-2.01, 1.01, 3.0, 4.7, 5.9], "RPBE": [-2.37, 1.21, 0.9, 2.9, 4.3], "bonds_at_the_saddle": "Co–N 2.30 Å", "log10_prefactor": 13.6}, {"step": "Co(iPr-dad)* → Co(CH3CH(CH3)NCHCNCH(CH3)CH3)* + H*", "times": "2", "rev-vdW-DF2": [0.25, 0.81, 6.6, 8.0, 8.9], "r²SCAN+rVV10": [0.25, 5.8, 7.3, 8.3], "optB88-vdW": [0.28, 0.88, 5.9, 7.3, 8.4], "RPBE": [0.06, 0.67, 8.2, 9.2, 10.0], "bonds_at_the_saddle": "C–H 1.55 Å", "log10_prefactor": 15.1}, {"step": "Co(CH3CH(CH3)NCHCNCH(CH3)CH3)* → Co* + CH3CH(CH3)NCHCNCH(CH3)CH3*", "times": "2", "rev-vdW-DF2": [-0.69, 0.23, 10.0, 10.5, 10.8], "r²SCAN+rVV10": [-0.86, 0.2, 10.3, 10.7, 11.0], "optB88-vdW": [-0.7, 0.2, 10.4, 10.8, 11.0], "RPBE": [-0.58, 0.19, 10.4, 10.8, 11.0], "bonds_at_the_saddle": "Co–N 2.53 Å", "log10_prefactor": 12.5}, {"step": "CH3CH(CH3)NCHCNCH(CH3)CH3* → CH3CH(CH3)NCHCNC(CH3)CH3* + H*", "times": "4", "rev-vdW-DF2": [0.36, 1.05, 3.2, 4.8, 6.0], "r²SCAN+rVV10": [0.28, 1.07, 2.9, 4.6, 5.8], "optB88-vdW": [0.42, 1.14, 2.2, 4.0, 5.3], "RPBE": [0.67, 1.29, 0.6, 2.7, 4.2], "bonds_at_the_saddle": "C–H 1.75 Å", "log10_prefactor": 14.0}, {"step": "CH3CH(CH3)NCHCNC(CH3)CH3* → CH3CH(CH2)NCHCNC(CH3)CH3* + H*", "times": "4", "rev-vdW-DF2": [0.2, 0.9, 3.9, 5.3, 6.4], "r²SCAN+rVV10": [0.03, 0.83, 4.6, 6.0, 6.9], "optB88-vdW": [0.23, 1.02, 2.6, 4.3, 5.4], "RPBE": [0.1, 1.06, 2.1, 3.9, 5.1], "bonds_at_the_saddle": "C–H 1.53 Å", "log10_prefactor": 13.3}, {"step": "CH3CH(CH2)NCHCNC(CH3)CH3* → CH3CH(CH)NCHCNC(CH3)CH3* + H*", "times": "4", "rev-vdW-DF2": [0.11, 0.52, 9.0, 9.7, 10.3], "r²SCAN+rVV10": [-0.01, 0.49, 9.4, 10.1, 10.6], "optB88-vdW": [0.17, 0.59, 8.3, 9.1, 9.8], "RPBE": [0.17, 0.52, 9.0, 9.7, 10.3], "bonds_at_the_saddle": "C–H 1.65 Å", "log10_prefactor": 14.3}, {"step": "CH3CH(CH)NCHCNC(CH3)CH3* → CH3C(CH3)NCCHN* + CH3CHCH*", "times": "4", "rev-vdW-DF2": [-0.4, 0.73, 6.2, 7.5, 8.4], "r²SCAN+rVV10": [-0.42, 0.75, 6.0, 7.3, 8.3], "optB88-vdW": [-0.39, 0.73, 6.2, 7.5, 8.4], "RPBE": [-0.58, 0.71, 6.5, 7.7, 8.6], "bonds_at_the_saddle": "C–N 2.01 Å", "log10_prefactor": 13.9}, {"step": "CH3C(CH3)NCCHN* → CH3C(CH2)NCCHN* + H*", "times": "4", "rev-vdW-DF2": [0.33, 1.02, 2.3, 4.0, 5.2], "r²SCAN+rVV10": [0.14, 1.03, 2.3, 3.9, 5.1], "optB88-vdW": [0.42, 1.04, 2.2, 3.9, 5.1], "RPBE": [0.58, 1.33, -0.9, 1.3, 2.9], "bonds_at_the_saddle": "C–H 1.63 Å", "log10_prefactor": 13.0}, {"step": "CH3C(CH2)NCCHN* → CH3C(CH)NCCHN* + H*", "times": "4", "rev-vdW-DF2": [-0.07, 0.33, 10.7, 11.2, 11.5], "r²SCAN+rVV10": [-0.11, 0.33, 10.7, 11.2, 11.5], "optB88-vdW": [-0.07, 0.36, 10.4, 10.9, 11.3], "RPBE": [-0.04, 0.36, 10.4, 10.9, 11.3], "bonds_at_the_saddle": "C–H 1.70 Å", "log10_prefactor": 14.1}, {"step": "CH3C(CH)NCCHN* → CH2C(CH)NCCHN* + H*", "times": "4", "rev-vdW-DF2": [0.41, 3.9, 5.3, 6.3], "r²SCAN+rVV10": [0.19, 0.8, 4.9, 6.1, 7.0], "optB88-vdW": [0.47, 1.01, 2.7, 4.3, 5.4], "RPBE": [0.87, 1.25, 0.1, 2.2, 3.6], "bonds_at_the_saddle": "C–H 1.55 Å", "log10_prefactor": 13.2}, {"step": "CH2C(CH)NCCHN* → CH2C(C)NCCHN* + H*", "times": "4", "rev-vdW-DF2": [0.96, 1.51, -0.7, 1.9, 3.7], "r²SCAN+rVV10": [0.94, 1.58, -1.5, 1.2, 3.1], "optB88-vdW": [1.01, 1.55, -1.2, 1.5, 3.3], "RPBE": [1.13, 1.72, -2.9, 0.0, 2.1], "bonds_at_the_saddle": "C–H 1.76 Å", "log10_prefactor": 15.1}, {"step": "CH2C(C)NCCHN* → CHC(C)NCCHN* + H*", "times": "4", "rev-vdW-DF2": [0.22, 0.56, 8.1, 9.0, 9.6], "r²SCAN+rVV10": [0.18, 0.62, 7.5, 8.5, 9.2], "optB88-vdW": [0.23, 0.6, 7.7, 8.6, 9.3], "RPBE": [0.25, 0.61, 7.6, 8.6, 9.3], "bonds_at_the_saddle": "C–H 1.79 Å", "log10_prefactor": 13.9}, {"step": "CHC(C)NCCHN* → CHC(C)N* + CCHN*", "times": "4", "rev-vdW-DF2": [-1.05, 0.82, 5.1, 6.5, 7.5], "r²SCAN+rVV10": [-1.14, 4.3, 5.8, 6.9], "optB88-vdW": [-1.17, 0.82, 5.0, 6.5, 7.5], "RPBE": [-1.08, 0.79, 5.4, 6.8, 7.8], "bonds_at_the_saddle": "N–C 1.81 Å", "log10_prefactor": 13.7}, {"step": "CH3CHCH* → CH2CHCH* + H*", "times": "4", "rev-vdW-DF2": [0.06, 0.91, 4.2, 5.6, 6.6], "r²SCAN+rVV10": [-0.14, 0.87, 4.6, 6.0, 6.9], "optB88-vdW": [0.11, 1.0, 3.2, 4.8, 5.9], "RPBE": [0.26, 1.1, 2.1, 3.9, 5.2], "bonds_at_the_saddle": "C–H 1.60 Å", "log10_prefactor": 13.6}, {"step": "CH2CHCH* → CHCHCH* + H*", "times": "4", "rev-vdW-DF2": [-0.37, 5.2, 6.7, 7.7], "r²SCAN+rVV10": [-0.55, 0.87, 5.4, 6.8, 7.8], "optB88-vdW": [-0.32, 0.97, 4.4, 6.0, 7.1], "RPBE": [-0.28, 0.92, 4.9, 6.4, 7.5], "bonds_at_the_saddle": "C–H 1.77 Å", "log10_prefactor": 14.5}, {"step": "CCHN* → CHC* + N*", "times": "4", "rev-vdW-DF2": [0.66, 1.08, 2.2, 4.1, 5.5], "r²SCAN+rVV10": [0.46, 0.95, 3.6, 5.3, 6.5], "optB88-vdW": [0.61, 1.05, 2.4, 4.3, 5.7], "RPBE": [0.68, 1.17, 1.2, 3.3, 4.8], "bonds_at_the_saddle": "C–N 2.14 Å", "log10_prefactor": 13.6}, {"step": "CHC* → C2* + H*", "times": "4", "rev-vdW-DF2": [0.43, 1.29, 0.8, 3.1, 4.6], "r²SCAN+rVV10": [0.31, 1.4, -0.4, 2.0, 3.7], "optB88-vdW": [0.41, 1.31, 0.6, 2.9, 4.5], "RPBE": [0.49, 1.3, 0.7, 2.9, 4.5], "bonds_at_the_saddle": "C–H 1.61 Å", "log10_prefactor": 14.4}, {"step": "C2* → 2 C*", "times": "2", "rev-vdW-DF2": [0.64, 1.59, -3.5, -0.6, 1.4], "r²SCAN+rVV10": [0.49, 1.84, -6.2, -2.8, -0.5], "optB88-vdW": [0.66, 1.55, -3.1, -0.3, 1.7], "RPBE": [0.55, 1.69, -4.5, -1.5, 0.7], "bonds_at_the_saddle": "C–C 2.17 Å", "log10_prefactor": 13.3}, {"step": "C* + N* → CN*", "times": "4", "rev-vdW-DF2": [-0.33, 1.0, 2.4, 4.3, 5.5], "r²SCAN+rVV10": [-0.25, 1.32, -1.0, 1.5, 3.2], "optB88-vdW": [-0.24, 1.02, 2.3, 4.1, 5.4], "RPBE": [-0.41, 1.07, 1.7, 3.7, 5.0], "bonds_at_the_saddle": "C–N 2.11 Å", "log10_prefactor": 13.1}, {"step": "CN* + H* → HCN*", "times": "4", "rev-vdW-DF2": [-0.37, 0.52, 7.4, 8.3, 9.0], "r²SCAN+rVV10": [-0.22, 0.87, 3.7, 5.3, 6.4], "optB88-vdW": [-0.38, 0.52, 7.4, 8.3, 9.0], "RPBE": [-0.41, 0.55, 7.1, 8.1, 8.8], "bonds_at_the_saddle": "C–H 1.75 Å", "log10_prefactor": 12.9}, {"step": "HCN* → HCN(g)", "times": "4", "rev-vdW-DF2": [1.46, 1.46, 2.2, 4.8, 6.6], "r²SCAN+rVV10": [1.75, 1.75, -0.9, 2.2, 4.4], "optB88-vdW": [1.39, 1.39, 3.0, 5.4, 7.1], "RPBE": [0.78, 0.78, 9.4, 10.7, 11.7], "log10_prefactor": 17.6}, {"step": "2 H* → H2*", "times": "22", "rev-vdW-DF2": [0.13, 0.34, 10.7, 11.4, 11.8], "r²SCAN+rVV10": [0.29, 0.49, 9.2, 10.1, 10.7], "optB88-vdW": [0.09, 0.34, 10.7, 11.4, 11.8], "RPBE": [0.07, 0.31, 11.1, 11.7, 12.1], "bonds_at_the_saddle": "H–H 1.38 Å", "log10_prefactor": 14.4}, {"step": "H2* → H2(g)", "times": "22", "rev-vdW-DF2": [0.39, 0.39, 11.3, 11.8, 12.2], "r²SCAN+rVV10": [0.52, 0.52, 9.9, 10.7, 11.2], "optB88-vdW": [0.36, 0.36, 11.6, 12.1, 12.4], "RPBE": [0.22, 0.22, 13.0, 13.1, 13.1], "log10_prefactor": 15.3}]}, {"dose": "SiHCl3", "sum": "4 Co* + SiHCl3(g) → Co2Si(s) + 2 CoCl* + HCl(g)", "steps": [{"step": "SiHCl3(g) → SiHCl3*", "rev-vdW-DF2": [-0.43, 0.0, 4.8, 4.8, 4.8], "r²SCAN+rVV10": [-0.48, 0.0, 4.8, 4.8, 4.8], "optB88-vdW": [-0.53, 0.0, 4.8, 4.8, 4.8], "RPBE": [0.24, 0.24, -1.4, -0.7, -0.2]}, {"step": "SiHCl3* → SiCl3* + H*", "note": "Its lowest proposed path had no saddle. Any further barrier is the height of a pose on that path over the lowest one.", "rev-vdW-DF2": [-0.87, 0.0, 13.0, 13.1, 13.1], "r²SCAN+rVV10": [-1.07, 0.0, 13.0, 13.1, 13.1], "optB88-vdW": [-0.74, 0.0, 13.0, 13.1, 13.1], "RPBE": [-0.56, 0.0, 13.0, 13.1, 13.1], "log10_prefactor": 13.1}, {"step": "SiCl3* → SiCl2* + Cl*", "rev-vdW-DF2": [-0.01, 0.15, 10.9, 11.2, 11.4], "r²SCAN+rVV10": [-0.1, 0.13, 11.2, 11.4, 11.6], "optB88-vdW": [0.0, 0.17, 10.6, 11.0, 11.2], "RPBE": [0.01, 0.17, 10.6, 11.0, 11.2], "bonds_at_the_saddle": "Cl–Si 2.56 Å", "log10_prefactor": 12.5}, {"step": "SiCl2* → SiCl* + Cl*", "rev-vdW-DF2": [-0.48, 0.34, 9.2, 9.9, 10.3], "r²SCAN+rVV10": [-0.7, 0.31, 9.6, 10.1, 10.5], "optB88-vdW": [-0.32, 0.47, 7.9, 8.7, 9.3], "RPBE": [-0.48, 0.35, 9.2, 9.8, 10.2], "bonds_at_the_saddle": "Si–Cl 2.61 Å", "log10_prefactor": 12.8}, {"step": "SiCl* → Cl* + Si*", "rev-vdW-DF2": [0.43, 0.95, 2.8, 4.5, 5.8], "r²SCAN+rVV10": [0.47, 1.23, -0.3, 2.0, 3.6], "optB88-vdW": [0.31, 0.86, 3.8, 5.4, 6.5], "RPBE": [0.6, 1.21, 0.0, 2.2, 3.8], "bonds_at_the_saddle": "Si–Cl 2.77 Å", "log10_prefactor": 12.9}, {"step": "Co* + Cl* → CoCl*", "times": "2", "rev-vdW-DF2": [0.51, 0.56, 6.9, 8.0, 8.7], "r²SCAN+rVV10": [0.54, 0.65, 6.0, 7.2, 8.0], "optB88-vdW": [0.54, 0.54, 7.1, 8.1, 8.8], "RPBE": [0.55, 0.55, 7.2, 8.2, 8.9], "bonds_at_the_saddle": "Co–Cl 2.80 Å", "log10_prefactor": 12.9}, {"step": "Cl* + H* → HCl*", "rev-vdW-DF2": [1.09, 1.17, 1.6, 3.7, 5.1], "r²SCAN+rVV10": [1.31, 1.41, -1.0, 1.5, 3.3], "optB88-vdW": [1.06, 1.15, 1.7, 3.8, 5.2], "RPBE": [0.92, 1.01, 3.2, 5.0, 6.3], "bonds_at_the_saddle": "Cl–H 1.47 Å", "log10_prefactor": 13.9}, {"step": "HCl* → HCl(g)", "rev-vdW-DF2": [0.28, 0.28, 11.7, 12.0, 12.2], "r²SCAN+rVV10": [0.34, 0.34, 10.9, 11.4, 11.7], "optB88-vdW": [0.31, 0.31, 11.3, 11.7, 12.0], "RPBE": [-0.08, 0.0, 13.0, 13.1, 13.1], "log10_prefactor": 14.4}, {"step": "Co* → Co(s)", "times": "2", "reaction_energy_eV": {"rev-vdW-DF2": 1.18, "r²SCAN+rVV10": 1.08, "optB88-vdW": 1.07, "RPBE": 1.26}}, {"step": "2 Co(s) + Si* → Co2Si(s)", "reaction_energy_eV": {"rev-vdW-DF2": -1.32, "r²SCAN+rVV10": -0.97, "optB88-vdW": -1.18, "RPBE": -1.12}}]}, {"dose": "H2", "sum": "2 CoCl* + 4 CHC(C)N* + 4 CHCHCH* + 22 H2(g) + 2 C2* → 2 Co* + 21/2 C2H4(g) + 4 HCN(g) + 3 CH4(g) + 2 HCl(g)", "steps": [{"step": "CHC(C)N* → CHCC* + N*", "times": "4", "rev-vdW-DF2": [0.85, 1.34, -0.4, 2.1, 3.8], "r²SCAN+rVV10": [0.73, 1.36, -0.6, 1.9, 3.7], "optB88-vdW": [0.8, 1.29, 0.2, 2.6, 4.2], "RPBE": [0.81, 1.36, -0.5, 2.0, 3.7], "bonds_at_the_saddle": "C–N 2.15 Å", "log10_prefactor": 13.9}, {"step": "CHCHCH* → C2H2* + CH*", "times": "4", "rev-vdW-DF2": [0.79, 2.21, -8.9, -5.0, -2.2], "r²SCAN+rVV10": [0.64, 2.32, -10.1, -5.9, -3.0], "optB88-vdW": [0.81, 2.2, -8.8, -4.9, -2.1], "RPBE": [0.76, 2.24, -9.2, -5.2, -2.4], "bonds_at_the_saddle": "C–C 2.43 Å", "log10_prefactor": 14.5}, {"step": "CHCC* → C2* + CH*", "times": "4", "rev-vdW-DF2": [0.5, 1.64, -4.0, -1.0, 1.1], "r²SCAN+rVV10": [0.31, 1.75, -5.1, -2.0, 0.3], "optB88-vdW": [0.46, 1.6, -3.5, -0.6, 1.4], "RPBE": [0.43, 1.61, -3.6, -0.7, 1.3], "bonds_at_the_saddle": "C–C 2.26 Å", "log10_prefactor": 13.4}, {"step": "H2(g) → H2*", "times": "22", "rev-vdW-DF2": [-0.39, 0.0, 5.8, 5.7, 5.7], "r²SCAN+rVV10": [-0.52, 0.0, 5.8, 5.7, 5.7], "optB88-vdW": [-0.36, 0.0, 5.8, 5.7, 5.7], "RPBE": [-0.22, 0.0, 5.7, 5.5, 5.3]}, {"step": "CoCl* → Co* + Cl*", "times": "2", "rev-vdW-DF2": [-0.51, 0.05, 11.8, 11.8, 11.9], "r²SCAN+rVV10": [-0.54, 0.11, 11.1, 11.3, 11.4], "optB88-vdW": [-0.54, 0.0, 12.3, 12.3, 12.3], "RPBE": [-0.55, 0.0, 12.5, 12.5, 12.4], "bonds_at_the_saddle": "Co–Cl 2.80 Å", "log10_prefactor": 12.3}, {"step": "H2* → 2 H*", "times": "22", "rev-vdW-DF2": [-0.13, 0.21, 12.0, 12.3, 12.5], "r²SCAN+rVV10": [-0.29, 0.2, 12.2, 12.5, 12.7], "optB88-vdW": [-0.09, 0.25, 11.7, 12.0, 12.3], "RPBE": [-0.07, 0.24, 11.8, 12.1, 12.3], "bonds_at_the_saddle": "H–H 1.38 Å", "log10_prefactor": 14.2}, {"step": "C2H2* + H* → CH2CH*", "times": "4", "rev-vdW-DF2": [-0.11, 0.61, 6.6, 7.7, 8.5], "r²SCAN+rVV10": [0.11, 0.74, 5.2, 6.6, 7.6], "optB88-vdW": [-0.18, 0.63, 6.4, 7.6, 8.4], "RPBE": [-0.22, 0.58, 6.9, 8.0, 8.8], "bonds_at_the_saddle": "C–H 1.45 Å", "log10_prefactor": 13.1}, {"step": "C2* + H* → CHC*", "times": "6", "rev-vdW-DF2": [-0.43, 0.86, 4.5, 6.0, 7.1], "r²SCAN+rVV10": [-0.31, 1.09, 2.0, 4.0, 5.4], "optB88-vdW": [-0.41, 0.9, 4.0, 5.7, 6.8], "RPBE": [-0.49, 0.81, 5.0, 6.4, 7.5], "bonds_at_the_saddle": "C–H 1.61 Å", "log10_prefactor": 13.6}, {"step": "CHC* + H* → CH2C*", "times": "6", "rev-vdW-DF2": [-0.41, 0.75, 5.0, 6.4, 7.4], "r²SCAN+rVV10": [-0.14, 0.82, 4.3, 5.8, 6.9], "optB88-vdW": [-0.56, 0.8, 4.6, 6.0, 7.0], "RPBE": [-0.53, 0.68, 5.8, 7.1, 8.0], "bonds_at_the_saddle": "C–H 1.55 Å", "log10_prefactor": 13.0}, {"step": "CH2C* + H* → CH2CH*", "times": "6", "rev-vdW-DF2": [-0.72, 0.57, 8.2, 9.2, 10.0], "r²SCAN+rVV10": [-0.72, 0.6, 7.9, 9.0, 9.8], "optB88-vdW": [-0.64, 0.67, 7.1, 8.3, 9.2], "RPBE": [-0.76, 0.55, 8.4, 9.4, 10.1], "bonds_at_the_saddle": "C–H 1.74 Å", "log10_prefactor": 14.2}, {"step": "CH2CH* + H* → C2H4*", "times": "10", "rev-vdW-DF2": [-0.28, 0.79, 4.6, 6.1, 7.1], "r²SCAN+rVV10": [-0.17, 0.72, 5.4, 6.7, 7.6], "optB88-vdW": [-0.41, 0.9, 3.5, 5.1, 6.3], "RPBE": [-0.44, 0.85, 4.0, 5.5, 6.6], "bonds_at_the_saddle": "C–H 1.46 Å", "log10_prefactor": 13.0}, {"step": "CH* + H* → CH2*", "times": "4", "rev-vdW-DF2": [-0.41, 0.88, 4.1, 5.7, 6.9], "r²SCAN+rVV10": [-0.22, 1.2, 0.8, 3.0, 4.6], "optB88-vdW": [-0.49, 0.8, 5.0, 6.5, 7.5], "RPBE": [-0.45, 0.85, 4.4, 6.0, 7.1], "bonds_at_the_saddle": "C–H 1.68 Å", "log10_prefactor": 13.5}, {"step": "2 CH2* → C2H4*", "times": "1/2", "rev-vdW-DF2": [0.17, 1.46, -2.4, 0.3, 2.2], "r²SCAN+rVV10": [0.33, 1.49, -2.7, 0.0, 2.0], "optB88-vdW": [0.13, 1.56, -3.5, -0.6, 1.5], "RPBE": [0.05, 1.49, -2.7, 0.0, 2.0], "bonds_at_the_saddle": "C–C 2.25 Å", "log10_prefactor": 13.1}, {"step": "C2H4* → C2H4(g)", "times": "21/2", "rev-vdW-DF2": [1.42, 1.42, 2.6, 5.1, 6.8], "r²SCAN+rVV10": [1.61, 1.61, 0.6, 3.5, 5.4], "optB88-vdW": [1.48, 1.48, 1.9, 4.5, 6.3], "RPBE": [0.85, 0.85, 8.7, 10.1, 11.1], "log10_prefactor": 17.6}, {"step": "CH2* + H* → CH3*", "times": "3", "rev-vdW-DF2": [0.05, 0.65, 6.3, 7.5, 8.4], "r²SCAN+rVV10": [0.19, 0.74, 5.3, 6.7, 7.7], "optB88-vdW": [0.01, 0.71, 5.7, 7.0, 8.0], "RPBE": [-0.07, 0.67, 6.1, 7.4, 8.3], "bonds_at_the_saddle": "C–H 1.83 Å", "log10_prefactor": 13.3}, {"step": "CH3* + H* → CH4*", "times": "3", "rev-vdW-DF2": [-0.05, 0.91, 3.9, 5.6, 6.8], "r²SCAN+rVV10": [0.1, 1.07, 2.2, 4.2, 5.6], "optB88-vdW": [-0.09, 0.94, 3.6, 5.3, 6.5], "RPBE": [-0.35, 0.84, 4.6, 6.2, 7.3], "bonds_at_the_saddle": "C–H 1.66 Å", "log10_prefactor": 13.6}, {"step": "CH4* → CH4(g)", "times": "3", "rev-vdW-DF2": [0.14, 0.14, 11.3, 11.3, 11.3], "r²SCAN+rVV10": [0.18, 0.18, 10.8, 11.0, 11.0], "optB88-vdW": [0.18, 0.18, 10.8, 11.0, 11.1], "RPBE": [-0.07, 0.0, 13.0, 13.1, 12.9], "log10_prefactor": 12.6}, {"step": "CH* + N* → HCN*", "times": "4", "rev-vdW-DF2": [0.21, 1.21, 0.3, 2.5, 4.1], "r²SCAN+rVV10": [0.38, 1.49, -2.7, 0.0, 1.9], "optB88-vdW": [0.28, 1.2, 0.4, 2.6, 4.1], "RPBE": [0.14, 1.25, -0.2, 2.1, 3.7], "bonds_at_the_saddle": "C–N 2.18 Å", "log10_prefactor": 13.1}, {"step": "HCN* → HCN(g)", "times": "4", "values": "as above"}, {"step": "Cl* + H* → HCl*", "times": "2", "values": "as above"}, {"step": "HCl* → HCl(g)", "times": "2", "values": "as above"}]}]}, "competing_reactions": {"fastest_steps_of_each_reactant_and_ligand": {"Co(iPr-dad)2*": [{"step": "Co(iPr-dad)2* → Co(CH3CH(CH3)NCHCNCH(CH3)CH3)(iPr-dad)* + H*", "values": "as above"}, {"step": "Co(iPr-dad)2* → Co(iPr-dad)2(g)", "rev-vdW-DF2": [1.9, 1.9, 4.3, 7.7, 10.0], "r²SCAN+rVV10": [2.29, 2.29, 0.1, 4.2, 7.1], "optB88-vdW": [2.06, 2.06, 2.6, 6.3, 8.8], "RPBE": [-1.47, 0.0, 13.0, 13.1, 13.1], "log10_prefactor": 24.4}, {"step": "Co(iPr-dad)2* → Co(iPr-dad)* + iPr-dad*", "rev-vdW-DF2": [-3.81, 5.5, 7.0, 8.2], "r²SCAN+rVV10": [-3.72, 0.59, 8.6, 9.6, 10.4], "optB88-vdW": [-3.46, 0.92, 5.1, 6.8, 7.9], "RPBE": [-3.68, 0.52, 9.4, 10.3, 10.9], "bonds_at_the_saddle": "Co–N 2.42 Å", "log10_prefactor": 14.8}], "SiHCl3*": [{"step": "SiHCl3* → SiCl3* + H*", "values": "as above"}, {"step": "SiHCl3* → SiHCl3(g)", "rev-vdW-DF2": [0.43, 0.43, 12.1, 12.7, 13.1], "r²SCAN+rVV10": [0.48, 0.48, 11.6, 12.3, 12.8], "optB88-vdW": [0.53, 0.53, 11.1, 11.9, 12.4], "RPBE": [-0.24, 0.0, 13.0, 13.1, 13.1], "log10_prefactor": 16.5}, {"step": "SiHCl3* → SiHCl2* + Cl*", "rev-vdW-DF2": [0.37, 8.5, 9.1, 9.5], "r²SCAN+rVV10": [-1.13, 0.3, 9.2, 9.7, 10.1], "optB88-vdW": [-0.76, 0.46, 7.5, 8.3, 8.8], "RPBE": [-0.6, 0.67, 5.2, 6.4, 7.2], "bonds_at_the_saddle": "Si–Cl 2.15 Å", "log10_prefactor": 12.3}], "H2*": [{"step": "H2* → 2 H*", "values": "as above"}, {"step": "H2* → H2(g)", "values": "as above"}], "iPr-dad*": [{"step": "iPr-dad* → CH3CH(CH3)NCHCNCH(CH3)CH3* + H*", "rev-vdW-DF2": [-0.14, 0.48, 10.1, 10.8, 11.2], "r²SCAN+rVV10": [-0.25, 0.6, 8.9, 9.7, 10.3], "optB88-vdW": [-0.13, 0.55, 9.4, 10.1, 10.7], "RPBE": [-0.34, 0.58, 9.1, 9.9, 10.5], "bonds_at_the_saddle": "C–H 1.71 Å", "log10_prefactor": 15.0}, {"step": "iPr-dad* → iPr-dad(g)", "rev-vdW-DF2": [2.69, 2.69, -7.6, -2.7, 0.6], "r²SCAN+rVV10": [3.12, 3.12, -12.1, -6.5, -2.6], "optB88-vdW": [2.74, 2.74, -8.0, -3.1, 0.3], "RPBE": [0.35, 0.35, 13.0, 13.1, 13.1], "log10_prefactor": 21.0}]}, "the_precursor_alone": {"about": "One dose and purge of the precursor on the clean face at 400 °C, in rev-vdW-DF2's simulation.", "gases_given_off_less_taken_up_per_nm2": {"H2(g)": 9.2, "Co(iPr-dad)2(g)": -0.72, "HCN(g)": 0.61, "CH3CCH(g)": 0.029}, "left_on_each_nm2": {"Si*": 7.4, "Co*": 3.8, "CHC(C)N*": 2.2, "C2*": 1.1, "CHCHCH*": 0.55, "CHCC*": 0.09}, "one_of_its_routes": "Co(iPr-dad)2(g) → Co* + 4 CHC(C)N* + 14 H2(g) + 2 C2*", "steps": [{"step": "Co(iPr-dad)2(g) → Co(iPr-dad)2*", "values": "as above"}, {"step": "Co(iPr-dad)2* → Co(CH3CH(CH3)NCHCNCH(CH3)CH3)(iPr-dad)* + H*", "values": "as above"}, {"step": "Co(CH3CH(CH3)NCHCNCH(CH3)CH3)(iPr-dad)* → Co(iPr-dad)* + CH3CH(CH3)NCHCNCH(CH3)CH3*", "values": "as above"}, {"step": "Co(iPr-dad)* → Co* + iPr-dad*", "note": "Its lowest proposed path had no saddle. Any further barrier is the height of a pose on that path over the lowest one.", "rev-vdW-DF2": [-0.3, 0.5, 8.2, 9.2, 9.9], "r²SCAN+rVV10": [-0.36, 0.62, 6.9, 8.2, 9.0], "optB88-vdW": [-0.29, 0.47, 8.5, 9.4, 10.1], "RPBE": [-0.17, 0.26, 10.8, 11.3, 11.7], "log10_prefactor": 13.6}, {"step": "iPr-dad* → CH3CH(CH3)NCHCNCH(CH3)CH3* + H*", "values": "as above"}, {"step": "CH3CH(CH3)NCHCNCH(CH3)CH3* → CH3CH(CH3)NCHCNC(CH3)CH3* + H*", "times": "2", "values": "as above"}, {"step": "CH3CH(CH3)NCHCNC(CH3)CH3* → CH3CH(CH2)NCHCNC(CH3)CH3* + H*", "times": "2", "values": "as above"}, {"step": "CH3CH(CH2)NCHCNC(CH3)CH3* → CH3CH(CH)NCHCNC(CH3)CH3* + H*", "times": "2", "values": "as above"}, {"step": "CH3CH(CH)NCHCNC(CH3)CH3* → CH3C(CH3)NCCHN* + CH3CHCH*", "times": "2", "values": "as above"}, {"step": "CH3C(CH3)NCCHN* → CH3C(CH2)NCCHN* + H*", "times": "2", "values": "as above"}, {"step": "CH3C(CH2)NCCHN* → CH3C(CH)NCCHN* + H*", "times": "2", "values": "as above"}, {"step": "CH3C(CH)NCCHN* → CH2C(CH)NCCHN* + H*", "times": "2", "values": "as above"}, {"step": "CH2C(CH)NCCHN* → CH2C(C)NCCHN* + H*", "times": "2", "values": "as above"}, {"step": "CH2C(C)NCCHN* → CHC(C)NCCHN* + H*", "times": "2", "values": "as above"}, {"step": "CHC(C)NCCHN* → CHC(C)N* + CCHN*", "times": "2", "values": "as above"}, {"step": "CH3CHCH* → CH3CCH* + H*", "times": "2", "rev-vdW-DF2": [0.15, 0.77, 5.6, 6.8, 7.7], "r²SCAN+rVV10": [-0.06, 0.69, 6.5, 7.5, 8.3], "optB88-vdW": [0.21, 0.85, 4.8, 6.1, 7.1], "RPBE": [0.28, 0.86, 4.7, 6.0, 7.0], "bonds_at_the_saddle": "C–H 1.42 Å", "log10_prefactor": 13.6}, {"step": "CH3CCH* → CH3CC* + H*", "times": "2", "rev-vdW-DF2": [0.93, 1.73, -3.1, -0.2, 1.9], "r²SCAN+rVV10": [1.82, -4.1, -1.0, 1.2], "optB88-vdW": [0.94, 1.83, -4.2, -1.1, 1.1], "RPBE": [0.95, 1.79, -3.7, -0.7, 1.5], "bonds_at_the_saddle": "C–H 1.59 Å", "log10_prefactor": 15.1}, {"step": "CH3CC* → CH2CC* + H*", "times": "2", "rev-vdW-DF2": [0.35, 1.19, 1.0, 3.0, 4.4], "r²SCAN+rVV10": [0.24, 1.26, 0.3, 2.4, 3.9], "optB88-vdW": [0.32, 1.32, -0.4, 1.8, 3.3], "RPBE": [0.42, 1.41, -1.3, 1.1, 2.7], "bonds_at_the_saddle": "C–H 1.70 Å", "log10_prefactor": 13.4}, {"step": "CH2CC* → CHCC* + H*", "times": "2", "rev-vdW-DF2": [0.01, 0.68, 7.3, 8.4, 9.1], "r²SCAN+rVV10": [-0.14, 0.66, 7.5, 8.5, 9.2], "optB88-vdW": [0.11, 0.8, 6.1, 7.3, 8.2], "RPBE": [0.23, 0.86, 5.4, 6.8, 7.7], "bonds_at_the_saddle": "C–H 1.61 Å", "log10_prefactor": 14.4}, {"step": "CCHN* → CHC* + N*", "times": "2", "values": "as above"}, {"step": "CHCC* + N* → CHC(C)N*", "times": "2", "rev-vdW-DF2": [-0.85, 0.5, 7.3, 8.2, 8.9], "r²SCAN+rVV10": [-0.73, 0.63, 5.9, 7.0, 7.8], "optB88-vdW": [-0.8, 0.48, 7.5, 8.3, 9.0], "RPBE": [-0.81, 0.54, 6.8, 7.8, 8.5], "bonds_at_the_saddle": "C–N 2.15 Å", "log10_prefactor": 12.6}, {"step": "CHC* → C2* + H*", "times": "2", "values": "as above"}, {"step": "2 H* → H2*", "times": "14", "values": "as above"}, {"step": "H2* → H2(g)", "times": "14", "values": "as above"}]}, "by_thermodynamics": {"about": "Each reactant's most favourable overall reaction by itself or with the film, whatever its rate, among the calculated solids and this network's gases, by rev-vdW-DF2's free energy at 300 °C.", "Co(iPr-dad)2": {"reaction": "20 CoSi2(s) + Co(iPr-dad)2(g) → Si3N4(s) + 21 CoSi(s) + 16 SiC(s) + 16 H2(g)", "electronic energy, and free energy at 200, 300 and 400 °C with each gas at 1 bar, in eV": {"rev-vdW-DF2": [-11.23, -21.73, -23.21, -24.68], "r²SCAN+rVV10": [-10.96, -21.47, -22.94, -24.41], "optB88-vdW": [-12.04, -22.54, -24.02, -25.49], "RPBE": [-5.83, -16.33, -17.81, -19.28]}, "agreement": "The functionals agree on the sign at 300 °C, where they differ by up to 6.21 eV, or 28% of its mean size."}, "SiHCl3": {"reaction": "SiHCl3(g) → 1/4 Si(s) + 3/4 SiCl4(g) + 1/2 H2(g)", "electronic energy, and free energy at 200, 300 and 400 °C with each gas at 1 bar, in eV": {"rev-vdW-DF2": [-0.01, -0.08, -0.09, -0.1], "r²SCAN+rVV10": [0.0, -0.07, -0.08, -0.09], "optB88-vdW": [0.0, -0.06, -0.07, -0.09], "RPBE": [0.08, 0.01, 0.0, -0.01]}, "agreement": "The functionals disagree on the sign at 300 °C, where they differ by up to 0.09 eV."}, "H2": "none"}, "decomposition_in_the_gas": {"method": "Single points in Gaussian bases in our DFT code, on PBE0-D3(BJ) structures, for the single steps that a search with the learned potential OrbMol-v2 found likeliest. Saddles have transition-state theory's rates, and bonds that break without one a ceiling, from rejoining at every collision. The rates are for 10 Pa of the vapour in 100 Pa of N2, and are forward ones alone, so less is lost where the products rejoin. Surfaces, chains and routes of several steps aren't counted, and can be far faster. Against 5 measured rates of silanes' and aluminium alkyls' eliminations at high pressure, the rates were off by a mean factor of 18.1 in ωB97M-V, 19.8 in PBE0-D3(BJ) and 86.0 in r²SCAN-D4. As free-energy barriers, in ωB97M-V, 8 differences between them of over 0.2 eV (0.68 on average) were 29% off, and 100% had the right sign. So ωB97M-V missed our pass mark (tenfold, with differences under 50% off and 85% right in sign). No transition metal's rate was checked, nor the slowing at low pressure. These rates aren't in the simulation.", "Co(iPr-dad)2": {"fastest_at_400_°C": "Co(iPr-dad)2 → Co(CH3CH(CH3)NCHCHNCHCH3)(iPr-dad) + CH3", "doubts": ["The total lacks Co(iPr-dad)2 → Co(CH3CH(CH3)NCHCHNH)(iPr-dad) + CH3CHCH2, which has no rate but may be faster."], "log10 of a ceiling on the calculated channels' forward rate per second at 200, 300 and 400 °C": {"ωB97M-V": [-4.6, -0.4, 2.6], "PBE0-D3(BJ)": [-3.8, 0.3, 3.2], "r²SCAN-D4": [-2.3, 1.6, 4.3], "ωB97M(2)": [-4.8, -0.5, 2.5]}}, "SiHCl3": {"fastest_at_400_°C": "SiHCl3 → SiCl2 + HCl", "log10 of the calculated channels' forward rate per second at 200, 300 and 400 °C": {"ωB97M-V": [-18.0, -12.5, -8.6], "PBE0-D3(BJ)": [-16.2, -11.0, -7.4], "r²SCAN-D4": [-15.6, -10.5, -7.0], "ωB97M(2)": [-18.8, -13.1, -9.2], "CCSD(T)": [-18.4, -12.8, -8.9]}}, "H2": {"fastest_at_400_°C": "H2 → 2 H", "log10 of a ceiling on the calculated channels' forward rate per second at 200, 300 and 400 °C": {"ωB97M-V": [-39.8, -31.6, -25.8], "PBE0-D3(BJ)": [-38.0, -30.1, -24.5], "r²SCAN-D4": [-39.4, -31.3, -25.6], "ωB97M(2)": [-39.8, -31.6, -25.8], "CCSD(T)": [-40.2, -31.9, -26.1]}}}}, "simulated_growth": {"about": "Simulated every 25 °C. Growth is the metal's atoms a nm² in the last cycle, and counts from 0.15. It's unlimited, as in chemical vapour deposition, if it's over 30 or if a dose of the precursor by itself still deposits over a quarter as much after 200 to 1,900 s of it, on the shared steps, which lack any traps or routes that this cycle's add. That deposit may then still be changing, by tenfold or more. What one reactant deposits otherwise is named at about that share, and etching is a net loss of the metal. Such rates assume an endless supply of gas. Self-limited growth needn't be saturated, since the cycle may clear the residues that stop a reactant by itself. A window is where growth is self-limited, the metal's share of the deposit is within 9 at.% of the film's, the precursor doesn't go on depositing with its residues, and no foreign solid is named. One is named only if it's favoured at the end of every dose (in unlimited growth, of the precursor's), among the elements and the incomplete set of compounds, nearly all binary, that were calculated. The face also has to hold over one atom a nm² of each of its foreign elements, even if only in whole ligands, so a solid may be favoured within a window too. Of several, the one that gains most for each of its atoms is named, though another may be more stable. Wherever growth passed those tests as self-limited, up to five cycles were also run with the precursor's dose 100 times as long, and likewise with that of any co-reactant with Al or Zn. The precursor's part of a deposit is its metal, and that co-reactant's is all the rest. Unless that part was then under 4.5 atoms a nm², or under 7.5 times the usual growth, whole runs followed with the dose 10 and 100 times as long, and one that swings gives its mean. A rise from one length to the next is steep if each usual dose's length adds over 0.15 atoms a nm², and over a quarter of the usual growth. Growth doesn't count as self-limited where that part passes 45 atoms a nm² (80 for the precursor on a metal, with a co-reactant of Si or B, or with one of Al or Zn where the precursor alone deposits under 0.15) with or after a steep rise, even if it then levels off. Where the hundredfold dose gave under 45, but over 13.5 and over 22.5 times the usual growth, a dose 1,000 times as long was run too, which counts only if its own rise is steep. All those runs start from the clean face, which a longer dose can poison sooner, so a rise can be missed. The amounts are given up to 400 °C, and not for the further runs. All four functionals put every checked deposition from a halide, a carbonyl or RuO4 too far uphill, by about half of its enthalpy's mean size, so a lack of growth, or etching, may be false even where they agree.", "doubt": "The precursor's carbon has no sink in the model's main runs, so any that stays shuts the face, and limits the growth by assumption. A lack of deposition by the precursor alone, or a window's upper end, is therefore no sign that it's stable. In the other limit, if its carbon can also become graphite with no barrier, which may be too easy, the precursor alone first goes on depositing at 500 °C in rev-vdW-DF2. Only bare C atoms and chains become graphite, so any other fragments can jam the face, and delay that by over 100 K. Up to 400 °C the film is etched as CoCl2 in only some functionals (400 °C in r²SCAN+rVV10; 375 to 400 °C in optB88-vdW; 400 °C in RPBE), so that may be their error.", "rev-vdW-DF2": {"outcomes": {"50 to 325 °C": "no growth of CoSi2, with solid Si3N4 favoured", "350 to 425 °C": "no growth of CoSi2, with solid C favoured", "450 to 475 °C": "self-limited growth, off the film's composition, with solid C favoured", "500 °C": "self-limited growth, off the film's composition", "525 to 575 °C": "etching", "600 to 650 °C": "etching; a dose converts or removes nearly all of the main solid within reach, so the amounts may depend on that assumed depth"}, "°C": [100, 150, 200, 250, 300, 350, 400], "Co in a cycle": [0, 0, 0, 0, 0, 0, 0.043], "Si in a cycle": [0, -0.034, 0, 0, 0, 0, 0.021], "Co from the precursor alone, with no sink for its carbon": [0, 0, 0, 0, 0, 0, 0], "Co from the precursor alone, if its residues can form solids, and its carbon graphite, with no barrier": [0, 0, 0, 0, 0, 0, 0], "still_changing_in_the_last_cycle": "175 and 325 °C", "where_the_film_loses_almost_only_Si,_which_can't_last": "125 to 150 °C", "C left in broken ligands by its first dose": [16, 15, 14, 12, 12, 10, 11], "at_400_°C_where_the_cycles_give_no_growth": {"left_on_each_nm2": {"Co*": 5.0, "CoCl*": 4.8, "CHCHCH*": 4.4, "N*": 0.27}, "most_limiting_step": "CH2CHCH* → C2H2* + CH2*, in the dose and purge of H2. Its barrier on the bare face is 1.23 eV. Made ten times faster both ways, it raises the growth a few cycles later from 0.043 to 0.09, the most of 56 tried that pile up no residue. Over the last 20 of 200 more cycles the mean growth is 0.087 with that haste, and 0.043 without."}}, "r²SCAN+rVV10": {"outcomes": {"50 to 375 °C": "no growth of CoSi2, with solid Si3N4 favoured", "400 °C": "etching, with solid C favoured", "425 to 450 °C": "etching, with solid C favoured; a dose converts or removes nearly all of the main solid within reach, so the amounts may depend on that assumed depth", "475 to 650 °C": "etching; a dose converts or removes nearly all of the main solid within reach, so the amounts may depend on that assumed depth"}, "°C": [100, 150, 200, 250, 300, 350, 400], "Co in a cycle": [0, 0, 0, 0, 0, 0.0079, -0.87], "Si in a cycle": [0, 0, 0, 0.009, 0, 0.0079, -1.7], "Co from the precursor alone, with no sink for its carbon": [0, 0, 0, 0, 0, 0, 0], "Co from the precursor alone, if its residues can form solids, and its carbon graphite, with no barrier": [0, 0, 0, 0, 0, 0, 0], "where_the_film_loses_almost_only_Si,_which_can't_last": "275 °C", "C left in broken ligands by its first dose": [15, 15, 15, 13, 12, 12, 11], "at_375_°C_where_the_cycles_give_no_growth": {"left_on_each_nm2": {"Co*": 5.0, "CHC(C)N*": 2.3, "CHCHCH*": 1.7, "CoCl*": 1.5}}}, "optB88-vdW": {"outcomes": {"50 to 300 °C": "no growth of CoSi2, with solid Si3N4 favoured", "325 to 350 °C": "no growth of CoSi2, with solid C favoured", "375 to 450 °C": "etching, with solid C favoured", "475 to 500 °C": "etching, with solid C favoured; a dose converts or removes nearly all of the main solid within reach, so the amounts may depend on that assumed depth", "525 to 650 °C": "etching; a dose converts or removes nearly all of the main solid within reach, so the amounts may depend on that assumed depth"}, "°C": [100, 150, 200, 250, 300, 350, 400], "Co in a cycle": [0, 0, 0, 0, -0.008, -0.08, -0.34], "Si in a cycle": [-0.0072, 0, 0, 0, -0.016, -0.16, -0.69], "Co from the precursor alone, with no sink for its carbon": [0, 0, 0, 0, 0, 0, 0], "Co from the precursor alone, if its residues can form solids, and its carbon graphite, with no barrier": [0, 0, 0, 0, 0, 0, 0.007], "where_the_film_loses_almost_only_Si,_which_can't_last": "125 °C", "C left in broken ligands by its first dose": [15, 15, 15, 12, 11, 9.9, 11], "at_350_°C_where_the_cycles_give_no_growth": {"left_on_each_nm2": {"Co*": 5.0, "CoCl*": 4.8, "CHC(C)N*": 3.0, "CHCHCH*": 1.3}}}, "RPBE": {"outcomes": {"50 to 375 °C": "no growth of CoSi2", "400 to 450 °C": "etching", "475 to 650 °C": "etching; a dose converts or removes nearly all of the main solid within reach, so the amounts may depend on that assumed depth"}, "°C": [100, 150, 200, 250, 300, 350, 400], "Co in a cycle": [0, -0.0073, -0.007, 0, -0.0068, -0.044, -0.2], "Si in a cycle": [0, -0.017, -0.014, 0, -0.014, -0.088, -0.39], "Co from the precursor alone, with no sink for its carbon": [0, 0, 0, 0, 0, 0, "etches all within reach"], "Co from the precursor alone, if its residues can form solids, and its carbon graphite, with no barrier": [0, 0, 0, 0, 0, 0, 0], "still_changing_in_the_last_cycle": "75 and 200 to 225 °C", "where_the_film_loses_almost_only_Si,_which_can't_last": "175 °C", "C left in broken ligands by its first dose": [0, 0, 0, 0, 0, 0, 0], "at_375_°C_where_the_cycles_give_no_growth": {"left_on_each_nm2": {"Co*": 5.0, "CoCl*": 4.7}}}, "rev-vdW-DF2, if every adsorbate crowds every other": {"50 °C": "no growth of CoSi2", "75 to 200 °C": "no growth of CoSi2, with solid Si3N4 favoured", "225 °C": "no growth of CoSi2, with solid SiC favoured", "250 to 650 °C": "no growth of CoSi2"}, "rev-vdW-DF2, if a metal atom can join or leave the film with one halogen, as at a kink": {"50 to 325 °C": "no growth of CoSi2, with solid Si3N4 favoured", "350 to 425 °C": "no growth of CoSi2, with solid C favoured", "450 to 475 °C": "self-limited growth, off the film's composition, with solid C favoured", "500 °C": "self-limited growth, off the film's composition", "525 to 575 °C": "etching", "600 to 650 °C": "etching; a dose converts or removes nearly all of the main solid within reach, so the amounts may depend on that assumed depth"}}, "one_simulated_cycle": {"about": "Cycle 100 of rev-vdW-DF2's simulation at 450 °C, on each nm². Only the largest amounts are given.", "doses": [{"dose": "Co(iPr-dad)2", "gases_given_off_less_taken_up": {"H2(g)": 5.3, "HCN(g)": 0.44, "Co(iPr-dad)2(g)": -0.41, "CH3CCH(g)": 0.048}, "left_after_its_purge": {"Co*": 5.0, "CoCl*": 4.5, "CHCHCH*": 1.4, "CHC(C)N*": 1.3, "C2*": 0.79, "CHCC*": 0.45}, "change_in_solids": {"Co(s)": 0.41}}, {"dose": "SiHCl3", "gases_given_off_less_taken_up": {"SiHCl3(g)": -1.3, "SiCl2(g)": 1.2, "HCl(g)": 0.7, "H2(g)": 0.33, "HCN(g)": 0.2, "CoCl2(g)": 0.15}, "left_after_its_purge": {"Co*": 5.0, "CoCl*": 5.0, "CHCHCH*": 1.3, "CHC(C)N*": 1.1, "CHCC*": 0.73, "C2*": 0.72}, "change_in_solids": {"Co(s)": -0.86, "Co2Si(s)": 0.1}}, {"dose": "H2", "gases_given_off_less_taken_up": {"H2(g)": -5.2, "C2H4(g)": 2.1, "HCN(g)": 0.96, "HCl(g)": 0.52, "CH4(g)": 0.47, "C2H2(g)": 0.061, "NH3(g)": 0.036}, "left_after_its_purge": {"Co*": 5.0, "CoCl*": 4.5, "CHCHCH*": 1.4, "C2*": 0.23, "CHCC*": 0.099, "CHC(C)N*": 0.079}, "change_in_solids": {"Co(s)": 0.51}}]}, "simulated_window_up_to_400_°C": {"rev-vdW-DF2": "none", "r²SCAN+rVV10": "none", "optB88-vdW": "none", "RPBE": "none", "agreement": "No functional has one.", "rev-vdW-DF2, if every adsorbate crowds every other": "none", "rev-vdW-DF2, if a metal atom can join or leave the film with one halogen, as at a kink": "none"}}